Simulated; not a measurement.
{"formula": "FrAgThS3", "space_group": "Cmcm", "property": "relaxed structure and formation energy", "method": {"name": "r²SCAN+rVV10", "program": "our DFT code", "known_error": "On compounds with a large volume per atom in our tests, it missed measured formation enthalpies by 0.06 eV per atom and volumes by 1.7% on average."}, "notes": ["A learned potential took the relaxation's first steps, and DFT finished it. No distortion of lower symmetry was looked for, except any that an order of spins or orbitals brings, so the crystal may be unstable against one.", "The values with spin–orbit coupling rest on a further run, with no atom moved. All the others leave it out. In our tests on ThN and ThTe, the coupling raised the formation energy by 0.01 eV per atom in our DFT code, but by 0.06 and 0.03 in VASP.", "The hull is built from a list of measured and predicted phases of these elements, in the same method. Most of those were relaxed by a learned potential and then loosely by DFT, which in a few left the potential's cell as it was.", "A label such as S1 counts that element's sites, in the structure's order.", "Our list of phases has no other structure of this formula, so none was compared.", "Nearly all the compounds of Fr from which the hull is built are copies of like elements' compounds, so a missing competing phase is likelier than usual.", "r²SCAN+rVV10 puts Cu's and Ag's filled d levels too high, so such a compound's gap is typically 0.6 to 1.1 eV too narrow, and can close."], "structure": {"cell": {"a": 4.213, "b": 15.404, "c": 10.75}, "sites": [["Fr", "4c", 0, 0.2587, 0.25], ["Ag", "4c", 0, 0.5423, 0.25], ["Th", "4a", 0, 0, 0], ["S", "4c", 0, 0.9454, 0.25], ["S", "8f", 0, 0.3828, 0.5426]], "relaxed_in": "r²SCAN+rVV10", "before_relaxation": {"source": "a guess, made by putting other elements into another crystal's structure, with its cell estimated from like compounds, by learned potentials and a fit to DFT's volumes", "space_group": "Cmcm", "cell": {"a": 4.264, "b": 15.553, "c": 10.903}, "sites": [["Fr", "4c", 0, 0.257, 0.25], ["Ag", "4c", 0, 0.5389, 0.25], ["Th", "4a", 0, 0, 0], ["S", "4c", 0, 0.9439, 0.25], ["S", "8f", 0, 0.3834, 0.5454]]}}, "values": {"formation_energy_eV_per_atom": -1.641, "energy_above_hull_meV_per_atom": 0, "band_gap_eV": 2.76, "gap_is_direct": false, "least_direct_gap_eV": 2.8, "density_g_per_cm3": 6.27, "volume_Å3_per_atom": 29.07, "magnetic_order": "none", "formation_energy_with_spin_orbit_eV_per_atom": -1.639, "band_gap_with_spin_orbit_eV": 2.75, "least_direct_gap_with_spin_orbit_eV": 2.79, "dimensions_of_bonding": 3, "is_polar": false, "nearest_neighbours_Å": {"Ag–S": 2.51, "Th–S": 2.81, "Fr–S": 3.56}, "neighbours": {"Fr": "8 S (2 at 3.56, 2 at 3.68 and 4 at 3.76 Å)", "Ag": "4 S (2 at 2.51 and 2 at 2.58 Å) and 4 Th at 3.48 Å [AgS₄ tetrahedron, angles 105 to 125°]", "Th": "6 S (4 at 2.81 and 2 at 2.82 Å) and 4 Ag at 3.48 Å [ThS₆ octahedron, angles 83 to 97°]", "S1": "2 Ag at 2.58 Å, 2 Th at 2.82 Å and 2 Fr at 3.56 Å", "S2": "1 Ag at 2.51 Å, 2 Th at 2.81 Å and 3 Fr (1 at 3.68 and 2 at 3.76 Å)"}, "shortest_distances_of_other_pairs_Å": {"Fr–Ag": 3.94}, "lowest_mixture_of_other_formulas": [{"formula": "Fr2Th2S5", "space_group": "Cmce", "share_of_atoms": 0.5, "formation_energy_eV_per_atom": -2.051, "structure_is_by_analogy": true}, {"formula": "FrAg3S2", "space_group": "C2/m", "share_of_atoms": 0.333, "formation_energy_eV_per_atom": -0.49, "structure_is_by_analogy": true}, {"formula": "ThS2", "space_group": "Pnma", "share_of_atoms": 0.167, "formation_energy_eV_per_atom": -2.329, "structure_is_from": "the Materials Project"}], "energy_above_that_mixture_meV_per_atom": -64}, "notes_on_the_results": {"notes": ["Through its 4 S, Ag shares edges with 4 Th, and corners with 2 Ag (Ag–S–Ag 109°). Through its 6 S, Th shares edges with 4 Ag and 2 Th, and corners with 2 Th (Th–S–Th 145°). That count leaves out Fr.", "The formation energy is relative to bcc Fr (a calculated form, as the solid has never been made), fcc Ag, fcc Th and orthorhombic S₈.", "The relaxed crystal is itself among the listed phases, one built by analogy with a form of CsAgNpS₃.", "Francium and thorium have no stable isotopes, so this crystal is radioactive.", "No moments survive from a start with parallel spins.", "The band gap is indirect, from a point near k = (0, 1, 0.33) to the zone-boundary point k = (0, 1, 0). At their nearest, the two edges' k-points lie 0.19 Å⁻¹ apart. The least direct gap lies at a point near k = (0, 0.92, 0.25). Here k is in the reciprocal axes of the conventional cell."]}, "run_times": {"relaxation_and_ground_state": ["The learned potential PET-MAD, first guess at the structure, which DFT may not use (12 atoms): 11 s on 4 vCPUs (AMD EPYC).", "Our DFT code, r²SCAN+rVV10 single point, 3 runs (12 atoms): from 41 s (24 k-points) to 94 s (48 k-points, spin-polarised) on 4 vCPUs (Intel Xeon), summing to 3.4 min.", "Our DFT code, r²SCAN+rVV10 relaxation (12 atoms, 48 k-points, 8 steps): 59 s on 16 vCPUs (AMD EPYC).", "Our DFT code, r²SCAN+rVV10 single point with band energies (12 atoms, 48 k-points, bands at 53 k-points): 15 s on 16 vCPUs (Intel Xeon).", "Our DFT code, r²SCAN+rVV10 single point with band energies (12 atoms, 48 k-points, bands at 22 k-points): 56 s on 4 vCPUs (Intel Xeon).", "Our DFT code, r²SCAN+rVV10+SOC single point with band energies (12 atoms, 24 k-points, bands at 12 k-points): 1.8 min on 16 vCPUs (Intel Xeon).", "Together these used 67 vCPU-minutes."]}}